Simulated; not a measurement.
{"formula": "Ca2MnPt3", "space_group": "R-3m", "property": "surface energy and work function", "of": {"face": "(0 1 -1 2)", "terminations": ["MnPt, with Ca at 0.96 Å beneath it as cut", "Ca, with 2 Pt at 0.96 Å beneath it as cut"]}, "method": {"name": "r²SCAN on a slab", "program": "dft", "known_error": "In our r²SCAN tests on four faces of Fe and Ni, work functions were 0.25 to 1.0 eV too low, and Fe's mean surface energy matched measurement; other magnets' are untested."}, "notes": ["The slab was started in the crystal's magnetic order, and no other was tried at the face.", "The surface stress is rough: in our test on one face of a metal, it went from 0.8 to 1.9 N/m with the mesh and the thickness.", "The moments are sizes, for each element's outermost atoms, however deep those lie. Each is within a sphere whose radius is about 0.4 of its atom's shortest bond, so a change in that bond at the face changes the value by that alone.", "The cut breaks 23.8 Ca–Pt (3.06 to 3.20 Å), 10.2 Ca–Mn (3.27 Å), 6.8 Ca–Ca (3.12 to 3.39 Å), 6.8 Mn–Pt (2.63 Å) and 6.8 Pt–Pt (2.79 Å) bonds per nm², for the two new faces together.", "The slab's two sides differ, so its energy and stress are their means, and any pair of numbers is in the order of the terminations.", "The slab is bare and stoichiometric. A learned potential (PET-OMat) chose its cut and starting positions, from which r²SCAN relaxed it, with its middle held. A reconstruction may have been missed, and no other thickness was tried.", "The values leave out spin–orbit coupling.", "The remaining notes are on the crystal's structure and ground state.", "r²SCAN can give a metal moments that are too large, or that the real one lacks, and can choose the wrong order."], "structure": {"cell": {"a": 5.585, "c": 12.476}, "sites": [["Ca", "6c", 0, 0, 0.3751], ["Mn", "3a", 0, 0, 0], ["Pt", "9d", 0.5, 0, 0.5]], "relaxed_in": "r²SCAN", "starting_structure": "a guess, made by putting other elements into another crystal's structure, and relaxing or resizing it with learned potentials", "slab": {"atoms": 36, "thickness_A": 11.5, "surface_cell": {"a": 5.59, "b": 10.52, "gamma": 90.0}}}, "values": {"mean_surface_energy_J_per_m2": 1.26, "work_function_eV": [3.83, 2.67], "mean_tensile_surface_stress_averaged_over_directions_N_per_m": 1.6, "outer_atoms_move_out_from_slab_middle_A": [{"Pt": -0.26, "Mn": 0.01}, {"Ca": -0.01}], "moment_within_spheres_of_topmost_atoms_μB": [{"Mn": 4.18}, {"Mn": 3.89}], "their_moment_within_spheres_in_the_crystal_μB": [{"Mn": 3.93}, {"Mn": 3.93}]}, "ground_state": {"method": "r²SCAN", "program": "dft", "energy_above_hull_meV_per_atom": 0, "magnetic_order": "antiferromagnetic"}, "notes_on_the_results": {"notes": ["Another cut of this face gives 1.31 J/m², as the mean of its two sides."]}, "run_times": {"this_property": ["The learned potential PET-OMat, first guess at the structure, which DFT may not use (12 atoms): 9 s on 4 vCPUs (AMD EPYC).", "The learned potential PET-OMat, screening and relaxations of candidate slabs, 3 runs (at most 96 atoms): from 38 s (1 face) to 2.5 min (12 faces) on 16 vCPUs, summing to 4.4 min.", "r²SCAN relaxation in a fixed cell, 6 runs (spin-polarised, cell with vacuum): from 94 s (24 atoms, 49 k-points, 4 steps) to 15 min (72 atoms, 16 k-points, 5 steps) on 16 vCPUs (Intel Xeon), summing to 38 min.", "r²SCAN single point, 12 runs (spin-polarised): from 65 s (12 atoms, 800 k-points) to 26 min (72 atoms, 30 k-points, cell with vacuum) on 16 vCPUs, summing to 63 min.", "Together these used 28 vCPU-hours.", "These runs were for 6 cuts of its faces together."]}}